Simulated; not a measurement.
{"formula": "Sr2MnTaO6", "space_group": "C2/m", "property": "effective masses", "method": {"name": "r²SCAN+U without spin–orbit coupling or phonons, as the bare bands' conductivity masses, averaged over each edge's carriers at 300 K", "program": "The DFT code and BoltzTraP2 26.3.1", "known_error": "We have no test on magnets, whose masses depend strongly on the functional and the U."}, "notes": ["A carrier's mass is the harmonic mean over directions.", "The distance to the next band is the least at one k-point, among the states within 0.1 eV of the edge.", "The moments are held in their order, which a real crystal may have lost at 300 K. Another order, even of nearly the same energy, can halve or double a heavy mass.", "Values are capped at 50 mₑ. A heavier mass is only rough, and the interpolation's noise can make it far too light.", "These masses can depend strongly on the U, and with the same U two codes differed by a quarter in one of our tests. Real carriers in such a crystal may hop as small polarons, which are left out.", "The remaining notes are on the crystal's structure and ground state.", "In our tests on oxides, the gap in r²SCAN with a U missed measured ones by 0.5 eV on average, and was about as often too wide as too narrow.", "r²SCAN+U can choose the wrong magnetic order, or give one to a crystal that really has none.", "With a U, an order of the d orbitals can distort a crystal far more than it really does."], "caution": "Some of these results are doubtful; see the notes after them.", "values": {"electron_mass_mₑ": 0.63, "electron_masses_by_direction_mₑ": {"along c": 0.41, "along b": 0.43, "normal to the bc plane": "over 50"}, "electron_density_of_states_mass_mₑ": 2.3, "effective_density_of_conduction_states_at_300_K_per_cm3": 8.9e+19, "distance_to_the_next_conduction_band_of_its_spin_eV": 1.4, "hole_mass_mₑ": 0.8, "hole_masses_by_direction_mₑ": {"normal to the bc plane": 0.35, "along c": 2.2, "along b": 2.2}, "hole_density_of_states_mass_mₑ": 1.8, "effective_density_of_valence_states_at_300_K_per_cm3": 6.3e+19, "distance_to_the_next_valence_band_of_its_spin_eV": 1.45}, "structure": {"cell": {"a": 9.932, "b": 5.487, "c": 5.512, "beta": 123.24}, "sites": [["Sr", "4i", 0.251, 0, 0.758], ["Mn", "2a", 0, 0, 0], ["Ta", "2d", 0, 0.5, 0.5], ["O", "4i", 0.2658, 0, 0.3173], ["O", "8j", 0.027, 0.2462, 0.7808]], "relaxed_in": "r²SCAN+U (U = 1.7 eV on Mn)", "starting_structure": "a calculated one from the Materials Project"}, "ground_state": {"method": "r²SCAN+U", "program": "dft", "energy_above_hull_meV_per_atom": 0, "magnetic_order": "antiferromagnetic"}, "notes_on_the_results": {"notes": ["Electrons: 0.41 mₑ along c, 0.43 along b and 720 normal to the bc plane, with a harmonic mean of 0.63. Their density-of-states mass, with all bands and valleys, is 2.33 mₑ. At the edge's own wavevector, the next band of its spin lies 1.74 eV higher. Among the states within 0.1 eV of the edge, that vertical distance falls to about 1.40 eV.", "The gap of these bands, 0.95 eV, is well under HSE06's, 2.49, but HSE06 can overstate the gaps of such compounds, so either may be the nearer.", "The magnetic cell is twice as large as the crystal's primitive cell. That folds the bands, so the next band can be the same one, brought from another wavevector.", "The remaining notes are on the crystal's structure and ground state.", "The crystal's relaxation began in space group Fm-3m with 10 atoms in the primitive cell, and didn't keep that symmetry."]}, "run_times": {"this_property": ["r²SCAN+U single point with band energies, 5 runs (20 atoms, 192 k-points, spin-polarised): from 57 s (bands at 110 k-points) to 92 s (bands at 320 k-points) on 16 vCPUs (Intel Xeon), summing to 6.2 min.", "BoltzTraP2, band interpolation and Boltzmann transport (20 atoms, 4 bands, 635 irreducible k-points): 8 s on 4 vCPUs (AMD EPYC).", "Together these used 1.7 vCPU-hours."]}}